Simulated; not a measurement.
{"material": "amorphous Sc₀.₆Tm₀.₄O₁.₀₉N₀.₂₇ on GaN", "family": "amorphous insulators on GaN and silicon carbide", "design": {"channel": "GaN", "host": "Sc", "guest": "Tm", "share": 0.4, "nitrogen": 0.2}, "what": "one cell of amorphous Sc₀.₆Tm₀.₄O₁.₀₉N₀.₂₇", "formula": "Sc27Tm18N13O48", "method": "Quenched from the melt with the learned potential PET-MAD, which also gave the vibrations, and relaxed with its cell in r²SCAN (our DFT code). The gap with vibrations is from one snapshot, so its difference from the gap at rest is noisy. A gap is at Γ. It passes over one filled level for every 20 anions, and up to as many empty ones that are spread over fewer than ten atoms. The optical permittivity is from r²SCAN in VASP.", "check_against_measurements": {"summary": "Barriers for holes were compared with 18 photoemission values from three groups, mostly of simple oxides on GaN. A change of insulator within one group's values was 0.63 eV off, against 1.03 eV for predicting no change, but among the metal oxides alone it was hardly better than predicting no change. Barriers for electrons failed the same check (1.6 eV off, no better than no change), and oxynitrides, the interface's own dipole and the other properties are unchecked.", "properties": {"barrier for holes": {"bar": "missed, with an error in a change of 0.63 eV, where 0.5 was allowed and predicting no change gives 1.03", "least_change_taken_as_resolved": "0.65 eV"}}, "failed": {"barrier for electrons": "an error in a change of 1.63 eV, against a bar of 0.50 and 1.60 for predicting no change"}}, "known_limit": "Against 12 measured cases on GaN and SiC, ten of this method's conduction edges were within about 0.8 eV, as often high as low. MgO's was about 3 eV too low, and that of an oxide of Al and Ti 1.5 eV too high. So a change in the barrier for electrons between insulators was no better than predicting none. Where our DFT code holds a lanthanide's 4f shell in the core, it uses pslibrary's PAW files with an added f projector. That projector was set by agreement with VASP, so a repeat in VASP isn't wholly independent.", "caveats": ["The learned potential treated Tm as Lu. DFT has Tm with its 4f shell in the core, so the edges leave out any 4f levels.", "By our own rule, a cell is partly crystallised if its cations' strongest Bragg peak is over half a perfect crystal's. Glassy ones have 0.15 to 0.4 of it, and some lie between.", "The hybrid's gaps of these glasses can miss those of real films by about 2 eV either way. Silica's is 9.9 eV against a measured 8.9 (Afanas'ev and Stesmans, 2000), and MgO's barriers on GaN are 2.3 eV for holes and 0.1 for electrons, against a measured 1.2 and 2.8 (Supardan and colleagues, 2019)."], "quench_ps": 14.7, "partly_crystallised": false, "density_g_cm3": 6.013, "optical_permittivity_zz": 4.596, "gap_ev": {"r2scan": 3.059, "hse06": 3.884, "dielectric_dependent_pbe0": 4.366, "dielectric_dependent_pbe0_with_vibrations": 4.28}, "cations": {"Sc": {"anions_around": 5.481, "median_bond_angstrom": 2.119}, "Tm": {"anions_around": 5.889, "median_bond_angstrom": 2.276}}, "largest_force_left_ev_angstrom": 0.022, "structure_from_learned_potential": {"lattice_angstrom": [[11.291, 0.0, 0.0], [0.0, 11.291, 0.0], [0.0, 0.0, 11.291]], "sites_fractional": [["O", 0.1801, 0.732, 0.0042], ["Tm", 0.0065, 0.4145, 0.182], ["O", 0.6493, 0.7897, 0.7362], ["O", 0.3008, 0.054, 0.6892], ["O", 0.2974, 0.9151, 0.8937], ["O", 0.1366, 0.3965, 0.6765], ["Sc", 0.4777, 0.5226, 0.9541], ["Sc", 0.7351, 0.5478, 0.2072], ["Sc", 0.5233, 0.2486, 0.0701], ["Sc", 0.2073, 0.2114, 0.7078], ["Sc", 0.0451, 0.7262, 0.6093], ["Sc", 0.0122, 0.9934, 0.5894], ["Sc", 0.5589, 0.5427, 0.4097], ["N", 0.484, 0.3795, 0.3509], ["O", 0.0596, 0.4756, 0.9073], ["O", 0.9583, 0.8381, 0.9734], ["Sc", 0.2276, 0.3991, 0.939], ["N", 0.8432, 0.0531, 0.5297], ["O", 0.482, 0.8872, 0.2181], ["Sc", 0.2058, 0.1866, 0.3891], ["O", 0.4533, 0.7154, 0.9481], ["O", 0.1191, 0.6705, 0.766], ["Tm", 0.5314, 0.6354, 0.6895], ["Sc", 0.3762, 0.376, 0.4907], ["O", 0.9121, 0.5666, 0.6078], ["O", 0.9535, 0.8947, 0.2648], ["N", 0.6726, 0.8779, 0.9843], ["Tm", 0.7419, 0.4682, 0.9354], ["O", 0.9183, 0.7636, 0.4606], ["Tm", 0.1374, 0.9142, 0.993], ["Tm", 0.6733, 0.9723, 0.637], ["Sc", 0.976, 0.4771, 0.7549], ["O", 0.2931, 0.0117, 0.385], ["Sc", 0.8102, 0.2337, 0.114], ["O", 0.0586, 0.2858, 0.3402], ["O", 0.043, 0.1339, 0.6917], ["N", 0.6651, 0.2675, 0.9473], ["O", 0.7906, 0.2235, 0.2917], ["Sc", 0.6736, 0.081, 0.9107], ["Tm", 0.2502, 0.5526, 0.6783], ["Tm", 0.3318, 0.8988, 0.5686], ["N", 0.3677, 0.596, 0.2131], ["Tm", 0.5117, 0.7042, 0.1426], ["Sc", 0.0187, 0.6464, 0.952], ["O", 0.9545, 0.512, 0.3386], ["Tm", 0.8317, 0.8782, 0.1193], ["O", 0.8258, 0.4218, 0.1086], ["Sc", 0.7937, 0.7133, 0.5802], ["N", 0.4795, 0.0785, 0.0223], ["O", 0.6076, 0.6749, 0.3065], ["Sc", 0.6094, 0.0039, 0.147], ["O", 0.9092, 0.3121, 0.5345], ["O", 0.5093, 0.9899, 0.5253], ["Tm", 0.0615, 0.438, 0.4718], ["N", 0.6183, 0.5525, 0.0686], ["O", 0.906, 0.8276, 0.6819], ["O", 0.7676, 0.0664, 0.0757], ["N", 0.2435, 0.4351, 0.3892], ["N", 0.6167, 0.2698, 0.5904], ["O", 0.6597, 0.5925, 0.561], ["Sc", 0.3769, 0.0838, 0.8673], ["O", 0.1399, 0.8677, 0.5495], ["O", 0.0636, 0.0694, 0.4285], ["O", 0.4015, 0.2552, 0.7597], ["O", 0.8169, 0.7012, 0.1825], ["O", 0.833, 0.3725, 0.7598], ["Sc", 0.5712, 0.3145, 0.7742], ["Sc", 0.5347, 0.8647, 0.8769], ["Sc", 0.5575, 0.8469, 0.3827], ["Tm", 0.8121, 0.8109, 0.849], ["N", 0.5817, 0.4915, 0.8084], ["O", 0.3656, 0.7431, 0.7004], ["Sc", 0.3387, 0.4065, 0.2288], ["Tm", 0.3662, 0.0417, 0.2111], ["O", 0.4135, 0.5385, 0.5615], ["Sc", 0.4571, 0.1364, 0.6219], ["O", 0.0251, 0.601, 0.1234], ["Sc", 0.205, 0.6165, 0.1393], ["O", 0.2948, 0.2173, 0.2334], ["O", 0.7061, 0.4442, 0.3805], ["O", 0.9813, 0.2343, 0.1019], ["Sc", 0.2945, 0.7341, 0.8645], ["Tm", 0.76, 0.427, 0.571], ["O", 0.8606, 0.6192, 0.8663], ["Sc", 0.9199, 0.1893, 0.4055], ["O", 0.2129, 0.2092, 0.9067], ["N", 0.5383, 0.0342, 0.7772], ["Tm", 0.861, 0.1912, 0.6866], ["O", 0.707, 0.9234, 0.2751], ["O", 0.4057, 0.37, 0.0225], ["O", 0.1503, 0.6109, 0.5275], ["O", 0.4133, 0.7687, 0.4508], ["Tm", 0.9704, 0.689, 0.2897], ["O", 0.7909, 0.0399, 0.7832], ["O", 0.3118, 0.5415, 0.8607], ["O", 0.6973, 0.839, 0.4991], ["Sc", 0.8298, 0.9165, 0.4005], ["Tm", 0.1342, 0.9225, 0.3198], ["Sc", 0.6257, 0.271, 0.3716], ["N", 0.1882, 0.4157, 0.1109], ["N", 0.1838, 0.007, 0.1473], ["O", 0.161, 0.7302, 0.2868], ["Tm", 0.1603, 0.198, 0.095], ["O", 0.5592, 0.1606, 0.2322], ["O", 0.2958, 0.2235, 0.54], ["Tm", 0.2894, 0.6357, 0.3939]]}, "structure_after_r2scan": {"lattice_angstrom": [[11.626, -0.121, 0.241], [-0.121, 11.159, 0.036], [0.241, 0.036, 11.085]], "sites_fractional": [["O", 0.1681, 0.7488, 0.9777], ["Tm", 0.9854, 0.4321, 0.1141], ["O", 0.6475, 0.8107, 0.7408], ["O", 0.3032, 0.041, 0.6982], ["O", 0.332, 0.9186, 0.921], ["O", 0.155, 0.3805, 0.739], ["Sc", 0.4789, 0.526, 0.9597], ["Sc", 0.7179, 0.5464, 0.207], ["Sc", 0.5362, 0.2645, 0.0764], ["Sc", 0.2089, 0.1939, 0.7224], ["Sc", 0.0374, 0.7043, 0.5986], ["Sc", 0.0132, 0.9748, 0.5983], ["Sc", 0.5655, 0.5471, 0.4282], ["N", 0.4937, 0.3937, 0.3386], ["O", 0.96, 0.4788, 0.924], ["O", 0.9567, 0.8613, 0.9666], ["Sc", 0.2582, 0.3733, 0.9284], ["N", 0.8538, 0.0495, 0.5367], ["O", 0.4864, 0.8942, 0.2266], ["Sc", 0.2214, 0.1649, 0.3954], ["O", 0.472, 0.7133, 0.9222], ["O", 0.0857, 0.6298, 0.7609], ["Tm", 0.529, 0.6433, 0.7026], ["Sc", 0.3832, 0.3738, 0.483], ["O", 0.9068, 0.5655, 0.6103], ["O", 0.9501, 0.8934, 0.2661], ["N", 0.6577, 0.8794, 0.0047], ["Tm", 0.7466, 0.4737, 0.9256], ["O", 0.9136, 0.7559, 0.4621], ["Tm", 0.1416, 0.9401, 0.9754], ["Tm", 0.6688, 0.9854, 0.6339], ["Sc", 0.9886, 0.4642, 0.7524], ["O", 0.2916, 0.9951, 0.379], ["Sc", 0.7997, 0.228, 0.1449], ["O", 0.0853, 0.2572, 0.3271], ["O", 0.0485, 0.1141, 0.7083], ["N", 0.6542, 0.2771, 0.933], ["O", 0.8046, 0.2245, 0.3247], ["Sc", 0.6693, 0.0991, 0.9139], ["Tm", 0.2517, 0.5506, 0.683], ["Tm", 0.3246, 0.8923, 0.5633], ["N", 0.3588, 0.6058, 0.1788], ["Tm", 0.5222, 0.7158, 0.1346], ["Sc", 0.9956, 0.6699, 0.9304], ["O", 0.9693, 0.4954, 0.3062], ["Tm", 0.8307, 0.8825, 0.1233], ["O", 0.7974, 0.412, 0.1127], ["Sc", 0.792, 0.718, 0.5983], ["N", 0.4902, 0.0886, 0.034], ["O", 0.5967, 0.6741, 0.3067], ["Sc", 0.6133, 0.0109, 0.1528], ["O", 0.938, 0.3119, 0.538], ["O", 0.5057, 0.9854, 0.5258], ["Tm", 0.0739, 0.4258, 0.4315], ["N", 0.6133, 0.5533, 0.067], ["O", 0.9182, 0.8283, 0.6851], ["O", 0.7717, 0.0686, 0.0681], ["N", 0.2592, 0.4343, 0.3803], ["N", 0.5968, 0.2691, 0.5765], ["O", 0.6651, 0.5937, 0.5765], ["Sc", 0.3865, 0.0951, 0.8816], ["O", 0.1391, 0.8505, 0.5461], ["O", 0.0736, 0.0569, 0.4409], ["O", 0.3911, 0.2592, 0.7732], ["O", 0.8115, 0.6983, 0.1848], ["O", 0.8316, 0.3674, 0.7488], ["Sc", 0.5632, 0.3177, 0.77], ["Sc", 0.5346, 0.8829, 0.8864], ["Sc", 0.5584, 0.8484, 0.389], ["Tm", 0.8062, 0.8446, 0.8504], ["N", 0.5793, 0.4935, 0.8079], ["O", 0.343, 0.7362, 0.6987], ["Sc", 0.3427, 0.4109, 0.2151], ["Tm", 0.3552, 0.0273, 0.1882], ["O", 0.42, 0.5291, 0.572], ["Sc", 0.4552, 0.1345, 0.6228], ["O", 0.0217, 0.6226, 0.1017], ["Sc", 0.1976, 0.6185, 0.1114], ["O", 0.3091, 0.2089, 0.2326], ["O", 0.7115, 0.454, 0.3863], ["O", 0.9681, 0.2366, 0.1034], ["Sc", 0.3111, 0.7407, 0.875], ["Tm", 0.7767, 0.4306, 0.5701], ["O", 0.8312, 0.6583, 0.8678], ["Sc", 0.9379, 0.1797, 0.4128], ["O", 0.2136, 0.1764, 0.9229], ["N", 0.54, 0.0549, 0.7783], ["Tm", 0.8804, 0.1853, 0.6963], ["O", 0.7082, 0.9301, 0.282], ["O", 0.4064, 0.3662, 0.0235], ["O", 0.1511, 0.5897, 0.5247], ["O", 0.4139, 0.7595, 0.4522], ["Tm", 0.9637, 0.6812, 0.2809], ["O", 0.7847, 0.0415, 0.785], ["O", 0.3075, 0.5462, 0.872], ["O", 0.6967, 0.8373, 0.5053], ["Sc", 0.8285, 0.9135, 0.4049], ["Tm", 0.1272, 0.9107, 0.3221], ["Sc", 0.6335, 0.2837, 0.3769], ["N", 0.1811, 0.4139, 0.09], ["N", 0.1738, 0.0041, 0.1479], ["O", 0.1537, 0.7195, 0.2804], ["Tm", 0.1418, 0.2064, 0.1304], ["O", 0.6156, 0.1902, 0.216], ["O", 0.2993, 0.2197, 0.5454], ["Tm", 0.2902, 0.6362, 0.3754]]}, "run_times": ["r²SCAN and HSE06 on the channel's crystal in our DFT code (4 atoms): 11 s on 16 vCPUs (Intel Xeon).", "melt, quench and vibrations of the glass with PET-MAD, 6 runs (106 atoms): 1,634 to 2,168 s each on 4 vCPUs (AMD EPYC).", "r²SCAN relaxation of the glass in our DFT code, 6 runs (106 atoms): 230 to 506 s each on 16 vCPUs (Intel Xeon).", "levels of the glass in our DFT code, once with HSE06 and twice with dielectric-dependent PBE0, 6 runs (106 atoms): 268 to 772 s each on 16 vCPUs (AMD EPYC, Intel Xeon).", "melt and quench of the insulator on the channel with PET-MAD, 10 runs (287 atoms): 569 to 1,670 s each on 16 vCPUs (AMD EPYC, Intel Xeon).", "r²SCAN relaxation of the stack in our DFT code, 10 runs (377 atoms): 504 to 1,562 s each on 16 vCPUs (Intel Xeon)."]}